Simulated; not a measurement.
{"material": "GaSe-type Ga₂SeTe (Se–Ga–Ga–Te from the bottom) on SnSe₂, antiparallel", "series": ["One layer on SnSe₂, antiparallel, on a common lattice: the upper layer changes", "GaSe-type Ga₂SeTe (Se–Ga–Ga–Te from the bottom) on one layer, antiparallel, on a common lattice: the lower layer changes"], "method": "Plane-wave PAW DFT in VASP, with static nuclei and a dipole correction, for a free-standing stack. It's relaxed in r²SCAN+rVV10 at 480 eV and 12×12 k-points, and again in each of rev-vdW-DF2, optB86b-vdW and LDA, on that method's own lattice. The layers are strained to one lattice, at which their tensions cancel, so there is no moiré. HSE06-D3(BJ) gives single points on the r²SCAN+rVV10 structures, at 350 eV and 9×9 k-points. Levels are generalised Kohn–Sham ones, on the mesh and the lines of symmetry, or for HSE06 on its mesh and at the main method's edges and valleys. Spin–orbit coupling is left out unless it's named, and starts with spin were tried in r²SCAN+rVV10. Each layer's type of structure is assumed, and it may never have been made in that form. The whole upper layer is shifted along the cell's long diagonal, and at each shift only its mean place in the plane is held. Each stacking keeps its symmetry, which in the hollows is threefold. Barriers and stresses are read from a Fourier series through those energies and slopes. Real bilayers switch by moving their walls, so the barrier gives no coercive field. Where a gap is closed, or so small that the smearing lets charge cross it, those k-points are too few. So unless a doubt says otherwise, the levels there, and any step and moved electrons, are from single points with 30×30 k-points and a smearing of 0.01 eV. Two hollows whose steps are subtracted share those settings. A stacking's energy is also from those points if both it and the first hollow have one. The structures, modes, binding energies, sliding curves and barriers keep the usual settings. The FFT grids are set by hand, so that compared runs share them, and VASP warns wherever one is under its accurate size.", "definitions": "In the eclipsed stacking the facing anions lie over each other, and the hollow ones are a third and two thirds of the cell's long diagonal from it. A stacking's letters are its planes' sites from the bottom, with capitals for the anions and a space between layers. Two layers are parallel if the sites run the same way from the first plane of each to its second. The binding energy is against the layers alone on the same lattice, per area of one interface, and a spacing is between the facing planes of atoms. The potential's step is the electrostatic potential in the vacuum above less that below, and so is positive where the dipole points up. An electron's vacuum level is that much higher below than above. The polarisation is the dipole per area, which is ε₀ times the step. The moved electrons are those that cross the middle of a gap as the layers are put together.", "known_errors": ["Against measurements, r²SCAN+rVV10's mean absolute error, as a share of their mean, is 16% for the steps of BN's and four dichalcogenides' parallel stacks of 2 to 6 layers (chiefly Wang et al., arXiv:2108.07659, and Cao et al., arXiv:2407.20303; 14 values, mostly too low; 18% in changes between like cases, with 13 of 16 the right way; mark met); 2.8% for a BN bilayer's steps up to 1.7 GPa (arXiv:2609.30491; 5 values, mostly too high; 13% in changes between like cases, with 10 of 10 the right way; mark met); 6% for the splittings at K between the layers of WSe₂ (2 values; 36% in changes between like cases, with 1 of 1 the right way; mark met); 7% for bilayers' shear modes (10 values, mostly too low; 29% in changes between like cases, with 4 of 4 the right way; mark met); 6% for their breathing modes (7 values, mostly too low; 48% in changes between like cases, with 5 of 5 the right way; mark met); 51% for a shear wall's width in WS₂ (Weston et al., arXiv:1911.12664, who don't define it; 1 value, too high; mark missed); 0.3% for hexagonal layers' lattice constants, against their bulk crystals' (11 values, mostly too high; 2.2% in changes between like cases, with 53 of 53 the right way; mark met); 1.6% for the distances between layers' middles, against their bulk crystals' (13 values, mostly too high; 3.4% in changes between like cases, with 67 of 67 the right way; mark met). The marks are our own, and were set beforehand.", "Barriers and binding energies weren't checked against measurements. In an early sample of these bilayers, the bridge's energy differs from the RPA's by 6% (40 cases, and 30% at worst) in r²SCAN+rVV10, and by 77% (40 cases, mostly above, and 124% at worst) in HSE06-D3(BJ). Neither the RPA nor HSE06-D3(BJ) has its own spacings, on which that energy depends steeply.", "The LDA has no long-range dispersion. Its binding energies in an early sample of bilayers differ from r²SCAN+rVV10's by 34% (144 cases, mostly below, and 50% at worst).", "In an early sample, Quantum ESPRESSO differs from VASP by 7% (47 cases, mostly below, and at worst −9.9 against +1.9 mV) in the step, and 11% (56 cases, mostly below, and 18% at worst) in the bridge's energy. Each such percentage is the sum of the differences' sizes over the sum of the values'. A later case can differ by more than the sample's worst.", "A Janus layer's own step differs between the codes through Quantum ESPRESSO's potentials, which were made for PBE. In one MoSSe layer its step is 11% under VASP's with PseudoDojo's and 5% over with SG15's, while harder potentials move VASP's by under 2%.", "Band edges and gaps weren't checked against measurements. These methods' gaps, HSE06's included, are usually under a free layer's quasiparticle gap."], "doubts": ["Some of these results are doubtful; see the notes after them."], "layers_from_the_bottom": [{"layer": "SnSe₂", "structure": "octahedral (T)", "r²SCAN+rVV10": {"own_lattice_constant_A": 3.816, "strain_percent": 1.31, "size_of_its_own_step_V": 0.0}}, {"layer": "GaSe-type Ga₂SeTe (Se–Ga–Ga–Te from the bottom)", "structure": "of GaSe's type", "r²SCAN+rVV10": {"own_lattice_constant_A": 3.914, "strain_percent": -1.25, "size_of_its_own_step_V": 0.339}}], "symmetry": "The two hollow stackings aren't related by symmetry, so they can differ in energy, and their dipoles needn't be opposite.", "lattice_constant_A": {"r²SCAN+rVV10": 3.866, "rev-vdW-DF2": 3.892, "optB86b-vdW": 3.883, "LDA": 3.819}, "binding_energy_in_the_lower_hollow_meV_per_A2": {"r²SCAN+rVV10": 15.21, "LDA": 10.81}, "stackings": {"first hollow": {"sites": "AbC AccA", "spacing_A": {"r²SCAN+rVV10": 3.205, "rev-vdW-DF2": 3.084, "optB86b-vdW": 3.09, "LDA": 2.955}, "potential's_step_mV": {"r²SCAN+rVV10": 431.3, "rev-vdW-DF2": 494.4, "optB86b-vdW": 478.1, "LDA": 490.4, "HSE06-D3(BJ)": 392.3}, "upward_force_left_on_the_upper_layer_eV_per_A_per_cell": {"HSE06-D3(BJ)": -0.092}, "electrons_moved_up_1e12_per_cm2": {"r²SCAN+rVV10": [-2.94]}, "shear_mode_of_rigid_layers_per_cm": {"r²SCAN+rVV10": 13.6, "optB86b-vdW": 14.0, "LDA": 15.0}, "breathing_mode_of_rigid_layers_per_cm": {"r²SCAN+rVV10": 24.9, "rev-vdW-DF2": 25.5, "optB86b-vdW": 25.5, "LDA": 27.0}, "gap_eV": {"r²SCAN+rVV10": 0.281, "rev-vdW-DF2 with spin–orbit coupling": -0.096, "LDA": -0.005, "HSE06": 0.623}, "valence_and_conduction_edges_against_the_vacuum_above_eV": {"r²SCAN+rVV10": [-5.161, -4.88], "rev-vdW-DF2 with spin–orbit coupling": [-4.801, -4.897], "LDA": [-5.004, -5.009], "HSE06": [-5.369, -4.747]}, "their_places": {"r²SCAN+rVV10": ["Γ, with 0% and 100% on the layers from the bottom", "M, with 96% and 4% on the layers from the bottom"], "rev-vdW-DF2 with spin–orbit coupling": ["Γ, with 0% and 100% on the layers from the bottom", "M, with 94% and 6% on the layers from the bottom"], "HSE06": ["Γ, with 0% and 100% on the layers from the bottom", "M, with 97% and 3% on the layers from the bottom"]}}, "second hollow": {"sites": "AbC BaaB", "energy_over_the_first_hollow_meV_per_cell": {"r²SCAN+rVV10": 1.98, "rev-vdW-DF2": -0.06, "optB86b-vdW": 0.35, "LDA": 0.42, "HSE06-D3(BJ)": -0.92}, "spacing_A": {"r²SCAN+rVV10": 3.178, "rev-vdW-DF2": 3.042, "optB86b-vdW": 3.048, "LDA": 2.887}, "potential's_step_mV": {"r²SCAN+rVV10": 369.6, "rev-vdW-DF2": 467.2, "optB86b-vdW": 458.1, "LDA": 498.7, "HSE06-D3(BJ)": 341.1}, "upward_force_left_on_the_upper_layer_eV_per_A_per_cell": {"HSE06-D3(BJ)": -0.09}, "electrons_moved_up_1e12_per_cm2": {"r²SCAN+rVV10": [-0.94]}, "shear_mode_of_rigid_layers_per_cm": {"r²SCAN+rVV10": 14.0, "optB86b-vdW": 14.9, "LDA": 16.8}, "breathing_mode_of_rigid_layers_per_cm": {"r²SCAN+rVV10": 24.0, "rev-vdW-DF2": 24.5, "optB86b-vdW": 24.5, "LDA": 25.9}, "gap_eV": {"r²SCAN+rVV10": 0.185, "rev-vdW-DF2": -0.021, "rev-vdW-DF2 with spin–orbit coupling": -0.155, "optB86b-vdW": -0.022, "LDA": -0.055, "HSE06": 0.542}, "valence_and_conduction_edges_against_the_vacuum_above_eV": {"r²SCAN+rVV10": [-5.159, -4.974], "rev-vdW-DF2": [-5.085, -5.107], "rev-vdW-DF2 with spin–orbit coupling": [-4.793, -4.948], "optB86b-vdW": [-5.028, -5.05], "LDA": [-4.996, -5.051], "HSE06": [-5.368, -4.826]}, "their_places": {"r²SCAN+rVV10": ["Γ, with 0% and 100% on the layers from the bottom", "M, with 98% and 2% on the layers from the bottom"], "rev-vdW-DF2 with spin–orbit coupling": ["Γ, with 0% and 100% on the layers from the bottom", "M, with 97% and 3% on the layers from the bottom"], "HSE06": ["Γ, with 0% and 100% on the layers from the bottom", "M, with 99% and 1% on the layers from the bottom"]}}, "bridge": {"sites": "midway between the hollows", "energy_over_the_first_hollow_meV_per_cell": {"r²SCAN+rVV10": 17.53, "LDA": 19.7, "HSE06-D3(BJ)": 25.57}, "spacing_A": {"r²SCAN+rVV10": 3.321, "LDA": 3.075}, "potential's_step_mV": {"r²SCAN+rVV10": 403.6, "LDA": 496.3, "HSE06-D3(BJ)": 369.5}, "upward_force_left_on_the_upper_layer_eV_per_A_per_cell": {"HSE06-D3(BJ)": -0.088}}, "eclipsed": {"sites": "AbC CbbC", "energy_over_the_first_hollow_meV_per_cell": {"r²SCAN+rVV10": 78.76, "LDA": 77.05, "HSE06-D3(BJ)": 123.61}, "spacing_A": {"r²SCAN+rVV10": 3.916, "rev-vdW-DF2": 3.816, "optB86b-vdW": 3.81, "LDA": 3.743}, "potential's_step_mV": {"r²SCAN+rVV10": 396.5, "rev-vdW-DF2": 482.7, "optB86b-vdW": 473.2, "LDA": 508.1, "HSE06-D3(BJ)": 365.5}, "upward_force_left_on_the_upper_layer_eV_per_A_per_cell": {"HSE06-D3(BJ)": -0.073}}}, "sliding_between_the_hollows": {"change_in_the_step_from_the_first_to_the_second_mV": {"r²SCAN+rVV10": -61.7, "HSE06-D3(BJ)": -51.2}, "half_the_change_in_polarisation_pC_per_m": {"r²SCAN+rVV10": 0.273, "HSE06-D3(BJ)": 0.227}, "methods_agree_on_that_change's_sign": "too small to tell in some", "methods_agree_on_the_lower_hollow": "no", "barrier_from_the_lower_hollow_meV_per_cell": {"r²SCAN+rVV10": 17.63, "LDA": 19.72}, "barrier_from_the_lower_hollow_meV_per_A2": {"r²SCAN+rVV10": 1.363, "LDA": 1.561}, "barrier_from_the_higher_hollow_meV_per_cell": {"r²SCAN+rVV10": 15.65, "LDA": 19.47}, "largest_shear_stress_out_of_the_lower_hollow_MPa": {"r²SCAN+rVV10": 273.0, "LDA": 392.0}}, "r²SCAN+rVV10_along_the_long_diagonal": {"shift_from_the_eclipsed_stacking_A": [0.0, 1.116, 2.232, 2.79, 3.348, 3.906, 4.464, 5.579], "energy_meV_per_cell": [78.76, 49.9, 0.0, 9.33, 17.53, 11.55, 1.98, 51.25], "spacing_A": [3.916, 3.607, 3.205, 3.267, 3.321, 3.263, 3.178, 3.617], "potential's_step_mV": [396.5, 408.1, 431.3, 423.6, 403.6, 381.7, 369.6, 394.6]}, "r²SCAN+rVV10_structure_in_the_first_hollow": {"cell_A": [[3.3477, -1.9328, 0.0], [3.3477, 1.9328, 0.0], [0.0, 0.0, 26.0]], "fractional_positions": {"Se": "0.0000 0.0000 0.2836; 0.6667 0.6667 0.4039; 0.0000 0.0000 0.5272", "Sn": "0.3333 0.3333 0.3437", "Ga": "0.6667 0.6667 0.5700; 0.6667 0.6667 0.6633", "Te": "0.0000 0.0000 0.7153"}}, "notes_on_the_results": {"doubts": ["In rev-vdW-DF2, rev-vdW-DF2 with spin–orbit coupling, optB86b-vdW and LDA the gap in the first hollow is under 0.15 eV, or closed (bands that overlap can show as a negative gap, or as a small positive one). So small a gap is rough, since the k-mesh and the smearing can move it by a few hundredths of an eV or more.", "In rev-vdW-DF2, rev-vdW-DF2 with spin–orbit coupling, optB86b-vdW and LDA the gap in the second hollow is under 0.15 eV, or closed (bands that overlap can show as a negative gap, or as a small positive one). So small a gap is rough, since the k-mesh and the smearing can move it by a few hundredths of an eV or more."]}, "run_times": ["r²SCAN+rVV10 relaxation in VASP, 10 runs (3 to 4 atoms): 83 to 810 s each on 8 vCPUs (AMD EPYC, Intel Xeon).", "r²SCAN+rVV10 relaxation in VASP, 10 runs (4 to 7 atoms): 442 to 1,272 s each on 16 vCPUs (AMD EPYC, Intel Xeon).", "r²SCAN+rVV10 single point and bands in VASP, 2 runs (7 atoms): 267 to 297 s each on 32 vCPUs (AMD EPYC).", "r²SCAN+rVV10 single points in VASP, 2 runs (7 atoms): 772 to 841 s each on 16 vCPUs (AMD EPYC).", "rev-vdW-DF2 relaxation in VASP, 13 runs (3 to 7 atoms): 42 to 412 s each on 8 vCPUs (AMD EPYC, Intel Xeon).", "rev-vdW-DF2 single points in VASP (7 atoms): 307 s on 16 vCPUs (Intel Xeon).", "rev-vdW-DF2 relaxation in VASP, 5 runs (7 atoms): 237 to 612 s each on 16 vCPUs (AMD EPYC, Intel Xeon).", "rev-vdW-DF2 single point and bands in VASP, 2 runs (7 atoms): 127 to 132 s each on 16 vCPUs (AMD EPYC).", "rev-vdW-DF2 single point and bands with spin–orbit coupling in VASP, 4 runs (7 atoms): 579 to 1,766 s each on 32 vCPUs (AMD EPYC, Intel Xeon).", "rev-vdW-DF2 single point and bands in VASP, 2 runs (7 atoms): 109 to 248 s each on 32 vCPUs (AMD EPYC, Intel Xeon).", "rev-vdW-DF2 single points in VASP, 2 runs (7 atoms): 528 to 751 s each on 8 vCPUs (AMD EPYC).", "rev-vdW-DF2 single points in VASP (7 atoms): 356 s on 32 vCPUs (Intel Xeon).", "optB86b-vdW relaxation in VASP, 13 runs (3 to 7 atoms): 55 to 409 s each on 8 vCPUs (AMD EPYC, Intel Xeon).", "optB86b-vdW single points in VASP (7 atoms): 120 s on 16 vCPUs (AMD EPYC).", "optB86b-vdW relaxation in VASP, 5 runs (7 atoms): 298 to 711 s each on 16 vCPUs (AMD EPYC, Intel Xeon).", "optB86b-vdW single point and bands in VASP, 2 runs (7 atoms): 164 to 239 s each on 16 vCPUs (AMD EPYC).", "optB86b-vdW single point and bands in VASP, 2 runs (7 atoms): 273 to 281 s each on 32 vCPUs (Intel Xeon).", "optB86b-vdW single points in VASP, 2 runs (7 atoms): 618 to 1,175 s each on 8 vCPUs (AMD EPYC, Intel Xeon).", "optB86b-vdW single points in VASP (7 atoms): 373 s on 32 vCPUs (Intel Xeon).", "LDA relaxation in VASP, 13 runs (3 to 7 atoms): 25 to 554 s each on 8 vCPUs (AMD EPYC, Intel Xeon).", "LDA single points in VASP (7 atoms): 261 s on 16 vCPUs (Intel Xeon).", "LDA relaxation in VASP, 5 runs (7 atoms): 352 to 556 s each on 16 vCPUs (AMD EPYC).", "LDA single point and bands in VASP, 2 runs (7 atoms): 78 to 289 s each on 16 vCPUs (AMD EPYC, Intel Xeon).", "LDA single point and bands in VASP, 2 runs (7 atoms): 123 to 268 s each on 32 vCPUs (AMD EPYC, Intel Xeon).", "LDA single points in VASP, 2 runs (7 atoms): 364 to 442 s each on 8 vCPUs (AMD EPYC).", "LDA single points in VASP (7 atoms): 168 s on 32 vCPUs (AMD EPYC).", "HSE06-D3(BJ) single point in VASP, 4 runs (7 atoms): 932 to 2,091 s each on 32 vCPUs (AMD EPYC).", "r²SCAN+rVV10 single points with spin in VASP, 2 runs (7 atoms): 526 to 654 s each on 16 vCPUs (AMD EPYC).", "r²SCAN+rVV10 single points of the layers, together and alone, in VASP, 2 runs (7 atoms): 323 to 348 s each on 16 vCPUs (AMD EPYC, Intel Xeon).", "r²SCAN+rVV10 relaxation in VASP (7 atoms): 714 s on 32 vCPUs (AMD EPYC)."]}